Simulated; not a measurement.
{"material": "amorphous La₁O₁.₂₉N₀.₁₄ on InGaAs₂", "family": "amorphous insulators on silicon, germanium and other cubic channels", "design": {"channel": "InGaAs2", "host": "La", "guest": null, "share": 0.3, "nitrogen": 0.1}, "what": "one periodic stack of amorphous La₁O₁.₂₉N₀.₁₄ and InGaAs₂(001), with two interfaces", "formula": "Ga24In24La52As40N8O78", "method": "A stack is periodic, with two abrupt interfaces on InGaAs₂(001), and has no native oxide, interlayer, hydrogen or fixed charge. Both of the channel's faces end in Ga and In. The insulator has just enough extra anions to take the electrons of the faces' cut bonds. The channel is an unstrained, ordered cell of eight atoms, and not a random alloy. The insulator was melted and quenched between the faces by the learned potential PET-MAD, with every mass set to 25 u, under restraints that keep the channel whole, its back bonds free of anions, the anions apart and the film unpolarised. Then r²SCAN relaxed it for up to about eight steps at one k-point, with the channel's inner planes held, and lined up the two sides by the potentials at their atoms. The insulator's edges are medians over 6 cells of the glass alone, which PET-MAD quenched and r²SCAN relaxed. They are from PBE0 with 1/ε∞ of exact exchange, in one snapshot of PET-MAD's zero-point and 300 K vibrations. The channel's edges are HSE06's at r²SCAN's lattice, with the valence edge raised as spin–orbit coupling raises r²SCAN's. The code is our DFT code, but for the channel's lattice and spin–orbit shift and the glass's ε∞, which are VASP's.", "check_against_measurements": {"summary": "This method failed its check, against internal photoemission from one group on 12 channels and photoemission from seven groups on silicon. Between channels, a change in the insulator's conduction edge over the channel's valence edge was 0.68 eV off (root mean square), where 0.5 was allowed and predicting no change gives 0.70. A change of insulator was 0.69 eV off for electrons, against 0.64, and 0.87 for holes, against 0.92. Without silica, both were about twice as far off as predicting no change. Against internal photoemission, the conduction edges of insulators other than silica lay 0.5 eV too low on silicon, on average, and 0.5 eV too high on germanium. Barriers for holes were 0.7 eV too high on average, and Al₂O₃'s and HfO₂'s on silicon 0.9 to 2.3 eV too high. Nine of the alloy channels weren't compared, SiGe among them. The channel's gap, which the barrier for electrons subtracts, is unchecked, as are the density, the permittivity and the bonds.", "properties": {}}, "caveats": ["The potential feels no long-range field, and it sets where the ions near the interface end up, and so the interface's dipole. Melting eight pairs again in r²SCAN moved their mean barriers by up to 0.7 eV, and the standard errors leave that out.", "A stack has a gap if r²SCAN gives it over 0.3 eV at its one k-point. The others are averaged in, and the mean is unsound if they are the majority.", "By our own rule, a cell is partly crystallised if its cations' strongest Bragg peak is over half a perfect crystal's. Glassy ones have 0.15 to 0.4 of it, and some lie between.", "The hybrid's gaps of these glasses can miss those of real films by about 2 eV either way. Silica's is 9.9 eV against a measured 8.9 (Afanas'ev and Stesmans, 2000)."], "this_stack": {"electron_barrier_ev": 2.339, "hole_barrier_ev": 1.058, "r2scan_gap_at_one_k_point_ev": 1.18}, "mean_of_all_stacks": {"electron_barrier_ev": 2.419, "hole_barrier_ev": 0.979, "percent_with_a_gap": 90.0}, "partly_crystallised": false, "strongest_bragg_peak_of_the_cations": 0.314, "mean_atom_of_the_channel_faces": {"bonds_to_insulator_anions": 2.062, "bonds_to_insulator_cations": 0.0, "bonds_along_the_face": 0.0, "share_with_under_four_bonds": 0.062}, "largest_force_left_ev_angstrom": 0.196, "quench_ps": 13.8, "structure_from_learned_potential": {"lattice_angstrom": [[11.782, 0.0, 0.0], [0.0, 11.782, 0.0], [0.0, 0.0, 34.79]], "sites_fractional": [["Ga", 0.048, 0.0075, 0.4304], ["In", 0.2206, 0.2437, 0.4148], ["Ga", 0.0042, 0.5155, 0.4248], ["In", 0.307, 0.7951, 0.4123], ["Ga", 0.5441, 0.9571, 0.4409], ["In", 0.827, 0.276, 0.428], ["Ga", 0.5527, 0.5053, 0.4329], ["In", 0.7231, 0.7433, 0.4166], ["As", 0.1058, 0.3908, 0.3784], ["As", 0.3893, 0.1257, 0.3864], ["As", 0.1295, 0.8821, 0.3809], ["As", 0.4081, 0.6182, 0.3846], ["As", 0.6335, 0.3588, 0.39], ["As", 0.912, 0.1206, 0.3838], ["As", 0.611, 0.889, 0.3772], ["As", 0.89, 0.6385, 0.3822], ["Ga", 0.0026, 0.2521, 0.337], ["In", 0.262, 0.0146, 0.3381], ["Ga", 0.0046, 0.7529, 0.3384], ["In", 0.2579, 0.5081, 0.3393], ["Ga", 0.4978, 0.2468, 0.3416], ["In", 0.7603, 0.0115, 0.3393], ["Ga", 0.5009, 0.7509, 0.3372], ["In", 0.7512, 0.4998, 0.3418], ["As", 0.1151, 0.125, 0.2963], ["As", 0.385, 0.375, 0.2963], ["As", 0.1151, 0.625, 0.2963], ["As", 0.385, 0.875, 0.2963], ["As", 0.6151, 0.125, 0.2963], ["As", 0.885, 0.375, 0.2963], ["As", 0.6151, 0.625, 0.2963], ["As", 0.885, 0.875, 0.2963], ["Ga", 0.0, 0.0, 0.254], ["In", 0.25, 0.25, 0.254], ["Ga", 0.0, 0.5, 0.254], ["In", 0.25, 0.75, 0.254], ["Ga", 0.5, 0.0, 0.254], ["In", 0.75, 0.25, 0.254], ["Ga", 0.5, 0.5, 0.254], ["In", 0.75, 0.75, 0.254], ["As", 0.1151, 0.375, 0.2117], ["As", 0.385, 0.125, 0.2117], ["As", 0.1151, 0.875, 0.2117], ["As", 0.385, 0.625, 0.2117], ["As", 0.6151, 0.375, 0.2117], ["As", 0.885, 0.125, 0.2117], ["As", 0.6151, 0.875, 0.2117], ["As", 0.885, 0.625, 0.2117], ["Ga", 0.0, 0.25, 0.1693], ["In", 0.25, 0.0, 0.1693], ["Ga", 0.0, 0.75, 0.1693], ["In", 0.25, 0.5, 0.1693], ["Ga", 0.5, 0.25, 0.1693], ["In", 0.75, 0.0, 0.1693], ["Ga", 0.5, 0.75, 0.1693], ["In", 0.75, 0.5, 0.1693], ["As", 0.1151, 0.125, 0.127], ["As", 0.385, 0.375, 0.127], ["As", 0.1151, 0.625, 0.127], ["As", 0.385, 0.875, 0.127], ["As", 0.6151, 0.125, 0.127], ["As", 0.885, 0.375, 0.127], ["As", 0.6151, 0.625, 0.127], ["As", 0.885, 0.875, 0.127], ["Ga", 0.9944, 0.0066, 0.0866], ["In", 0.244, 0.2555, 0.0845], ["Ga", 0.0039, 0.5002, 0.0842], ["In", 0.2546, 0.7423, 0.0846], ["Ga", 0.5031, 0.9994, 0.0841], ["In", 0.7486, 0.2512, 0.0862], ["Ga", 0.4996, 0.5032, 0.085], ["In", 0.7473, 0.7546, 0.0823], ["As", 0.1302, 0.3916, 0.039], ["As", 0.3784, 0.1235, 0.043], ["As", 0.1117, 0.88, 0.0478], ["As", 0.3854, 0.6154, 0.0393], ["As", 0.6181, 0.3773, 0.0427], ["As", 0.8836, 0.1335, 0.0424], ["As", 0.6235, 0.8932, 0.037], ["As", 0.884, 0.6203, 0.0402], ["Ga", 0.9946, 0.2727, 0.0045], ["In", 0.2622, 0.9729, 0.0043], ["Ga", 0.9909, 0.7693, 0.0059], ["In", 0.2926, 0.472, 0.9852], ["Ga", 0.4986, 0.2484, 0.0046], ["In", 0.7395, 0.0558, 0.9907], ["Ga", 0.4884, 0.7642, 0.0034], ["In", 0.7681, 0.4724, 0.9976], ["O", 0.2062, 0.9922, 0.9478], ["N", 0.8336, 0.8768, 0.6178], ["O", 0.95, 0.3117, 0.5693], ["O", 0.4713, 0.9884, 0.8126], ["La", 0.5222, 0.5446, 0.925], ["O", 0.5511, 0.5584, 0.7484], ["La", 0.82, 0.944, 0.5004], ["La", 0.9318, 0.2605, 0.9109], ["N", 0.8982, 0.1681, 0.6618], ["La", 0.5885, 0.2589, 0.9136], ["La", 0.0161, 0.5518, 0.9419], ["O", 0.7702, 0.8133, 0.8243], ["La", 0.5522, 0.2463, 0.6678], ["O", 0.6383, 0.6332, 0.532], ["N", 0.8938, 0.3013, 0.7737], ["O", 0.2761, 0.3109, 0.4682], ["N", 0.5938, 0.6108, 0.8675], ["O", 0.9256, 0.5958, 0.8163], ["O", 0.0874, 0.7289, 0.9659], ["O", 0.4113, 0.8731, 0.4529], ["O", 0.0478, 0.1807, 0.9651], ["O", 0.5929, 0.1528, 0.9746], ["O", 0.4187, 0.3427, 0.9704], ["O", 0.1502, 0.912, 0.6608], ["La", 0.5687, 0.7922, 0.844], ["O", 0.4685, 0.1969, 0.5427], ["O", 0.328, 0.44, 0.5493], ["La", 0.8672, 0.7382, 0.7709], ["O", 0.1802, 0.1265, 0.7116], ["La", 0.8436, 0.0645, 0.5986], ["La", 0.0626, 0.1695, 0.8183], ["La", 0.0591, 0.7378, 0.507], ["O", 0.9047, 0.375, 0.975], ["La", 0.0105, 0.4519, 0.7703], ["O", 0.3288, 0.6906, 0.5144], ["O", 0.9098, 0.4179, 0.4546], ["O", 0.0485, 0.8032, 0.7868], ["O", 0.3424, 0.5958, 0.9434], ["O", 0.1594, 0.3925, 0.7211], ["O", 0.72, 0.5444, 0.9459], ["O", 0.9943, 0.9167, 0.469], ["La", 0.5169, 0.7146, 0.4869], ["La", 0.0238, 0.8058, 0.6301], ["La", 0.2369, 0.2053, 0.939], ["O", 0.6602, 0.8654, 0.4661], ["O", 0.068, 0.6265, 0.6475], ["La", 0.3423, 0.144, 0.4898], ["O", 0.4931, 0.6419, 0.5937], ["O", 0.8657, 0.7474, 0.522], ["O", 0.1366, 0.1205, 0.4523], ["O", 0.9574, 0.4138, 0.6522], ["La", 0.4829, 0.9591, 0.9278], ["La", 0.2822, 0.2507, 0.7533], ["La", 0.7475, 0.7544, 0.9403], ["O", 0.9838, 0.4421, 0.8882], ["O", 0.6127, 0.1446, 0.8631], ["O", 0.8876, 0.6675, 0.9031], ["O", 0.1923, 0.1429, 0.6258], ["La", 0.5006, 0.4922, 0.8166], ["La", 0.8595, 0.5796, 0.6689], ["N", 0.7019, 0.4386, 0.6705], ["O", 0.1755, 0.417, 0.9426], ["O", 0.9096, 0.8169, 0.7054], ["O", 0.0952, 0.6012, 0.456], ["La", 0.8057, 0.3193, 0.6267], ["La", 0.3074, 0.0367, 0.6732], ["La", 0.0921, 0.9242, 0.7312], ["La", 0.038, 0.4835, 0.5897], ["La", 0.4084, 0.1734, 0.8439], ["O", 0.6523, 0.8896, 0.9001], ["O", 0.6626, 0.2259, 0.728], ["O", 0.7525, 0.3389, 0.8867], ["La", 0.788, 0.5414, 0.4993], ["O", 0.9608, 0.919, 0.8843], ["O", 0.8637, 0.5593, 0.7357], ["O", 0.6855, 0.3933, 0.5235], ["O", 0.4631, 0.5119, 0.4777], ["O", 0.4248, 0.7295, 0.8009], ["La", 0.1695, 0.0135, 0.5768], ["O", 0.4239, 0.1548, 0.7142], ["O", 0.7345, 0.0733, 0.7889], ["O", 0.1287, 0.81, 0.5708], ["N", 0.7045, 0.0456, 0.5458], ["O", 0.3786, 0.8575, 0.9798], ["O", 0.2988, 0.8837, 0.7427], ["La", 0.3043, 0.8975, 0.8079], ["La", 0.5288, 0.0496, 0.5825], ["La", 0.742, 0.252, 0.8216], ["O", 0.6822, 0.44, 0.8106], ["O", 0.9848, 0.0536, 0.5484], ["O", 0.4243, 0.1408, 0.6303], ["La", 0.2561, 0.7587, 0.9271], ["O", 0.1959, 0.4016, 0.6292], ["O", 0.8945, 0.1598, 0.854], ["La", 0.5203, 0.4728, 0.5521], ["O", 0.3874, 0.8539, 0.8836], ["O", 0.4426, 0.2957, 0.7934], ["O", 0.8564, 0.5812, 0.5971], ["O", 0.4604, 0.3786, 0.8768], ["La", 0.742, 0.8748, 0.6778], ["O", 0.5912, 0.8896, 0.7236], ["O", 0.4132, 0.1334, 0.9111], ["O", 0.8821, 0.8546, 0.9795], ["O", 0.0965, 0.5645, 0.5343], ["O", 0.375, 0.6318, 0.684], ["O", 0.5593, 0.7275, 0.958], ["N", 0.1403, 0.2339, 0.8834], ["La", 0.2582, 0.5023, 0.4913], ["La", 0.0048, 0.745, 0.8547], ["La", 0.0136, 0.2159, 0.5151], ["O", 0.5321, 0.0891, 0.4678], ["La", 0.7022, 0.4288, 0.7401], ["O", 0.8199, 0.0804, 0.9373], ["La", 0.1759, 0.4247, 0.8706], ["O", 0.2094, 0.1679, 0.5397], ["O", 0.1501, 0.3541, 0.8069], ["O", 0.361, 0.9257, 0.5759], ["La", 0.4585, 0.7348, 0.7355], ["La", 0.7395, 0.7245, 0.5826], ["O", 0.1403, 0.6425, 0.8881], ["N", 0.6633, 0.6092, 0.4504], ["La", 0.0002, 0.9821, 0.9446], ["O", 0.4868, 0.3894, 0.6191], ["La", 0.0789, 0.2517, 0.6672], ["La", 0.2103, 0.5305, 0.6775], ["La", 0.6539, 0.2014, 0.5062], ["La", 0.3185, 0.2849, 0.592], ["La", 0.3224, 0.7351, 0.5758], ["La", 0.7896, 0.5258, 0.8647], ["O", 0.6652, 0.1464, 0.6258], ["O", 0.69, 0.7019, 0.6547], ["O", 0.2545, 0.1024, 0.8041], ["O", 0.998, 0.0517, 0.7659], ["La", 0.7849, 0.9914, 0.8583], ["La", 0.5393, 0.5614, 0.6524], ["La", 0.8541, 0.1478, 0.7335], ["La", 0.5612, 0.0618, 0.7576], ["O", 0.8388, 0.1743, 0.4799]]}, "structure_after_r2scan": {"lattice_angstrom": [[11.782, 0.0, 0.0], [0.0, 11.782, 0.0], [0.0, 0.0, 34.79]], "sites_fractional": [["Ga", 0.0337, 0.0039, 0.4287], ["In", 0.2151, 0.2346, 0.4152], ["Ga", 0.0046, 0.5151, 0.4232], ["In", 0.2953, 0.7834, 0.4129], ["Ga", 0.5381, 0.9439, 0.4408], ["In", 0.8254, 0.2769, 0.4283], ["Ga", 0.5436, 0.4977, 0.4294], ["In", 0.7174, 0.7357, 0.418], ["As", 0.1046, 0.3846, 0.3782], ["As", 0.3875, 0.1251, 0.3854], ["As", 0.1246, 0.8778, 0.3804], ["As", 0.4043, 0.6159, 0.3823], ["As", 0.6318, 0.3536, 0.388], ["As", 0.9054, 0.1217, 0.3826], ["As", 0.6088, 0.8814, 0.3769], ["As", 0.8886, 0.6399, 0.382], ["Ga", 0.0006, 0.25, 0.3369], ["In", 0.2594, 0.0115, 0.3389], ["Ga", 0.0038, 0.7524, 0.3383], ["In", 0.2546, 0.5041, 0.3395], ["Ga", 0.4967, 0.2462, 0.3416], ["In", 0.7563, 0.008, 0.3399], ["Ga", 0.4988, 0.749, 0.337], ["In", 0.7502, 0.4987, 0.3428], ["As", 0.1151, 0.125, 0.2963], ["As", 0.385, 0.375, 0.2963], ["As", 0.1151, 0.625, 0.2963], ["As", 0.385, 0.875, 0.2963], ["As", 0.6151, 0.125, 0.2963], ["As", 0.885, 0.375, 0.2963], ["As", 0.6151, 0.625, 0.2963], ["As", 0.885, 0.875, 0.2963], ["Ga", 0.0, 0.0, 0.254], ["In", 0.25, 0.25, 0.254], ["Ga", 0.0, 0.5, 0.254], ["In", 0.25, 0.75, 0.254], ["Ga", 0.5, 0.0, 0.254], ["In", 0.75, 0.25, 0.254], ["Ga", 0.5, 0.5, 0.254], ["In", 0.75, 0.75, 0.254], ["As", 0.1151, 0.375, 0.2117], ["As", 0.385, 0.125, 0.2117], ["As", 0.1151, 0.875, 0.2117], ["As", 0.385, 0.625, 0.2117], ["As", 0.6151, 0.375, 0.2117], ["As", 0.885, 0.125, 0.2117], ["As", 0.6151, 0.875, 0.2117], ["As", 0.885, 0.625, 0.2117], ["Ga", 0.0, 0.25, 0.1693], ["In", 0.25, 0.0, 0.1693], ["Ga", 0.0, 0.75, 0.1693], ["In", 0.25, 0.5, 0.1693], ["Ga", 0.5, 0.25, 0.1693], ["In", 0.75, 0.0, 0.1693], ["Ga", 0.5, 0.75, 0.1693], ["In", 0.75, 0.5, 0.1693], ["As", 0.1151, 0.125, 0.127], ["As", 0.385, 0.375, 0.127], ["As", 0.1151, 0.625, 0.127], ["As", 0.385, 0.875, 0.127], ["As", 0.6151, 0.125, 0.127], ["As", 0.885, 0.375, 0.127], ["As", 0.6151, 0.625, 0.127], ["As", 0.885, 0.875, 0.127], ["Ga", 0.9947, 0.0047, 0.0862], ["In", 0.2448, 0.2538, 0.084], ["Ga", 0.003, 0.4984, 0.0838], ["In", 0.2545, 0.7412, 0.0845], ["Ga", 0.5008, 0.9995, 0.0839], ["In", 0.7483, 0.251, 0.086], ["Ga", 0.4974, 0.5043, 0.0851], ["In", 0.7459, 0.7547, 0.0821], ["As", 0.1224, 0.3826, 0.0379], ["As", 0.3723, 0.1167, 0.042], ["As", 0.104, 0.87, 0.0477], ["As", 0.3774, 0.6074, 0.0396], ["As", 0.6108, 0.3732, 0.0437], ["As", 0.8775, 0.1264, 0.0428], ["As", 0.6166, 0.8886, 0.037], ["As", 0.8757, 0.6118, 0.0413], ["Ga", 0.9837, 0.2625, 0.0029], ["In", 0.2529, 0.9623, 0.004], ["Ga", 0.9832, 0.7549, 0.0056], ["In", 0.2797, 0.4564, 0.9843], ["Ga", 0.4939, 0.2443, 0.0047], ["In", 0.7282, 0.0494, 0.9922], ["Ga", 0.4797, 0.7559, 0.0041], ["In", 0.7587, 0.4652, 0.9975], ["O", 0.1848, 0.9724, 0.949], ["N", 0.8084, 0.8491, 0.6163], ["O", 0.9495, 0.2856, 0.5697], ["O", 0.4366, 0.9467, 0.8105], ["La", 0.5067, 0.5385, 0.9271], ["O", 0.5264, 0.5337, 0.7314], ["La", 0.8136, 0.9131, 0.5046], ["La", 0.8926, 0.245, 0.9117], ["N", 0.8789, 0.1511, 0.662], ["La", 0.547, 0.2465, 0.9113], ["La", 0.0106, 0.5313, 0.9381], ["O", 0.743, 0.7875, 0.8197], ["La", 0.5389, 0.2104, 0.6671], ["O", 0.6248, 0.6203, 0.53], ["N", 0.866, 0.2791, 0.7736], ["O", 0.2715, 0.2953, 0.4683], ["N", 0.5664, 0.5882, 0.8663], ["O", 0.9108, 0.5753, 0.8158], ["O", 0.0741, 0.7099, 0.9654], ["O", 0.4013, 0.8643, 0.4521], ["O", 0.026, 0.167, 0.9631], ["O", 0.5905, 0.1557, 0.9742], ["O", 0.4145, 0.3366, 0.9696], ["O", 0.124, 0.8971, 0.6542], ["La", 0.5401, 0.7732, 0.8416], ["O", 0.461, 0.174, 0.5424], ["O", 0.3205, 0.4167, 0.5493], ["La", 0.8558, 0.7165, 0.7698], ["O", 0.1565, 0.0958, 0.7107], ["La", 0.8294, 0.0393, 0.6011], ["La", 0.0369, 0.1385, 0.8192], ["La", 0.0578, 0.7157, 0.5074], ["O", 0.8928, 0.3664, 0.9747], ["La", 0.9896, 0.424, 0.7712], ["O", 0.3275, 0.6663, 0.5194], ["O", 0.9023, 0.424, 0.4509], ["O", 0.0463, 0.7814, 0.7859], ["O", 0.3284, 0.5893, 0.9479], ["O", 0.1398, 0.365, 0.7209], ["O", 0.704, 0.5336, 0.9464], ["O", 0.9751, 0.918, 0.4671], ["La", 0.5029, 0.6981, 0.4864], ["La", 0.0017, 0.78, 0.6256], ["La", 0.2193, 0.1852, 0.9398], ["O", 0.652, 0.8529, 0.4661], ["O", 0.053, 0.6055, 0.646], ["La", 0.3383, 0.1279, 0.4902], ["O", 0.4989, 0.6159, 0.5957], ["O", 0.8641, 0.7184, 0.5166], ["O", 0.1272, 0.1124, 0.4501], ["O", 0.9434, 0.3935, 0.6502], ["La", 0.4868, 0.9407, 0.9285], ["La", 0.2557, 0.2181, 0.7534], ["La", 0.7427, 0.7398, 0.9391], ["O", 0.9701, 0.4121, 0.8868], ["O", 0.5848, 0.1168, 0.8651], ["O", 0.8737, 0.6446, 0.9009], ["O", 0.1799, 0.1235, 0.6256], ["La", 0.4704, 0.4738, 0.8207], ["La", 0.8452, 0.5601, 0.6693], ["N", 0.696, 0.4164, 0.6702], ["O", 0.1689, 0.3948, 0.9405], ["O", 0.8891, 0.798, 0.7051], ["O", 0.1066, 0.5955, 0.4523], ["La", 0.7942, 0.3009, 0.6262], ["La", 0.2915, 0.0093, 0.6718], ["La", 0.0653, 0.9097, 0.7273], ["La", 0.025, 0.462, 0.5885], ["La", 0.3654, 0.118, 0.845], ["O", 0.6439, 0.8637, 0.8966], ["O", 0.6364, 0.2051, 0.7291], ["O", 0.7192, 0.325, 0.8865], ["La", 0.7775, 0.5295, 0.4989], ["O", 0.9448, 0.898, 0.881], ["O", 0.8462, 0.5385, 0.7363], ["O", 0.6756, 0.3778, 0.5256], ["O", 0.4507, 0.4994, 0.4727], ["O", 0.4018, 0.6916, 0.7964], ["La", 0.1652, 0.9815, 0.58], ["O", 0.3996, 0.1338, 0.7116], ["O", 0.7048, 0.0505, 0.7901], ["O", 0.1232, 0.7787, 0.5704], ["N", 0.6999, 0.0341, 0.5463], ["O", 0.3709, 0.8495, 0.9802], ["O", 0.273, 0.8536, 0.7363], ["La", 0.2654, 0.8539, 0.8002], ["La", 0.5201, 0.0214, 0.5827], ["La", 0.7069, 0.2299, 0.822], ["O", 0.6497, 0.4218, 0.8091], ["O", 0.9772, 0.0133, 0.5521], ["O", 0.4096, 0.1137, 0.6283], ["La", 0.2427, 0.7498, 0.9287], ["O", 0.1836, 0.3848, 0.6287], ["O", 0.8662, 0.1426, 0.8548], ["La", 0.5111, 0.4528, 0.5532], ["O", 0.3843, 0.8345, 0.8877], ["O", 0.4198, 0.2295, 0.7947], ["O", 0.8418, 0.5618, 0.597], ["O", 0.4149, 0.3742, 0.8759], ["La", 0.7178, 0.859, 0.6767], ["O", 0.5559, 0.8776, 0.7186], ["O", 0.3932, 0.1101, 0.9147], ["O", 0.8735, 0.839, 0.9795], ["O", 0.082, 0.5397, 0.531], ["O", 0.3491, 0.6233, 0.6752], ["O", 0.5518, 0.7223, 0.9585], ["N", 0.1477, 0.1984, 0.8798], ["La", 0.2517, 0.4833, 0.4918], ["La", 0.996, 0.7206, 0.8533], ["La", 0.0067, 0.177, 0.5177], ["O", 0.5269, 0.077, 0.4662], ["La", 0.6824, 0.408, 0.7392], ["O", 0.8026, 0.0598, 0.9384], ["La", 0.1712, 0.3899, 0.8689], ["O", 0.2036, 0.132, 0.5394], ["O", 0.1303, 0.3187, 0.8054], ["O", 0.3556, 0.8888, 0.5849], ["La", 0.4361, 0.7151, 0.7296], ["La", 0.707, 0.6934, 0.5871], ["O", 0.1322, 0.6264, 0.8878], ["N", 0.6541, 0.598, 0.4481], ["La", 0.9827, 0.966, 0.9419], ["O", 0.4788, 0.3592, 0.6196], ["La", 0.0625, 0.229, 0.6664], ["La", 0.1898, 0.5094, 0.6777], ["La", 0.6504, 0.185, 0.5065], ["La", 0.3072, 0.2605, 0.5925], ["La", 0.3168, 0.7009, 0.583], ["La", 0.7658, 0.5101, 0.8625], ["O", 0.6443, 0.0807, 0.6322], ["O", 0.6707, 0.6792, 0.6576], ["O", 0.2177, 0.0557, 0.8012], ["O", 0.9658, 0.0252, 0.7657], ["La", 0.7658, 0.965, 0.8537], ["La", 0.5259, 0.5288, 0.6568], ["La", 0.8258, 0.127, 0.7336], ["La", 0.528, 0.0444, 0.7589], ["O", 0.8351, 0.1787, 0.4786]]}, "definitions": "The barrier for holes is the channel's valence edge less the insulator's, and that for electrons is the insulator's conduction edge less the channel's. By our own rule, the glass's valence edge passes over one filled level for every 20 anions, which in oxides usually puts it 0.2 to 0.7 eV under the highest, and with nitrogen can put it further. Its conduction edge passes over up to as many empty levels that are spread over fewer than ten atoms.", "run_times": ["r²SCAN and HSE06 on the channel's crystal in our DFT code (8 atoms): 279 s on 16 vCPUs (AMD EPYC).", "melt, quench and vibrations of the glass with PET-MAD, 6 runs (90 atoms): 1,530 to 3,086 s each on 4 vCPUs (AMD EPYC).", "r²SCAN relaxation of the glass in our DFT code, 6 runs (90 atoms): 169 to 448 s each on 16 vCPUs (AMD EPYC, Intel Xeon).", "levels of the glass in our DFT code, once with HSE06 and twice with dielectric-dependent PBE0, 6 runs (90 atoms): 265 to 980 s each on 16 vCPUs (AMD EPYC, Intel Xeon).", "melt and quench of the insulator on the channel with PET-MAD, 10 runs (226 atoms): 776 to 1,636 s each on 16 vCPUs (AMD EPYC).", "r²SCAN relaxation of the stack in our DFT code, 10 runs (226 atoms): 443 to 920 s each on 16 vCPUs (AMD EPYC, Intel Xeon)."]}